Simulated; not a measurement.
{"formula": "Ba3SrBr8", "space_group": "I4/mmm", "property": "refractive index and optical absorption", "method": {"name": "r²SCAN+rVV10 by independent particles, moved to HSE06's gap, without excitons, local fields, phonons or spin–orbit coupling", "program": "dft", "known_error": "In our tests on 54 crystals with direct gaps over 1.2 eV, it missed the refractive index measured below the gap by 3% on average, while Abbe numbers were about a quarter too high, and absorption near the edge was often only half the measured."}, "notes": ["The onsets rest on HSE06's gap, which is too narrow in such halides, and leave out excitons, which lower a real edge and so take back part of that error. In our tests on five, that gap lay from 1.5 eV under the measured edge of absorption to 0.3 above it.", "Coordinates of k are in the reciprocal axes of the conventional cell.", "The remaining notes are on the crystal's structure and ground state.", "The gap of a halide in r²SCAN+rVV10 is typically 25 to 35% too narrow, by our tests."], "values": {"refractive_index_at_long_wavelengths": 1.79, "electronic_permittivity": 3.2, "refractive_index_at_589_nm": 1.82, "birefringence_at_long_wavelengths": 0.001, "birefringence_at_589_nm": 0.001, "abbe_number": 36, "onset_of_direct_absorption_at_1_per_μm_eV": 5.93, "onset_above_band_gap_eV": 0.37, "onset_of_direct_absorption_at_10_per_μm_eV": 6.44, "direct_absorption_at_589_nm_per_μm": 0, "efficiency_of_an_ideal_solar_cell_0.5_μm_thick_by_direct_absorption_percent": 0.0}, "structure": {"cell": {"a": 7.589, "c": 15.17}, "sites": [["Ba", "2a", 0, 0, 0], ["Ba", "4d", 0, 0.5, 0.25], ["Sr", "2b", 0, 0, 0.5], ["Br", "16m", 0.245, 0.245, 0.3773]], "relaxed_in": "r²SCAN+rVV10", "starting_structure": "a calculated one from the Alexandria database"}, "ground_state": {"method": "r²SCAN+rVV10", "program": "dft", "energy_above_hull_meV_per_atom": 30, "magnetic_order": "none"}, "notes_on_the_results": {"notes": ["Every transition is moved up by 0.75 eV, which makes the least direct gap 5.56 eV, as in HSE06. That is also its band gap.", "The transition across r²SCAN+rVV10's least direct gap, at the zone-boundary point k = (0, 0, 1), is forbidden or nearly so: its Kane energy 2|p|²/m is under 0.01 eV. The first transition at that point whose mean Kane energy is 1 eV or more lies 0.99 eV higher.", "Direct absorption that is under 1 per μm, but can still matter in a thick piece, begins at the least direct gap of 5.56 eV.", "Up to 13 eV, the mean ε₂, smoothed by 0.1 eV, has peaks of 8.0 at 7.8 eV and 4.4 at 9.8 eV."]}, "run_times": {"this_property": ["HSE06 single point with band energies (12 atoms, 16 k-points, bands at 3 k-points): 33 s on 16 vCPUs (Intel Xeon).", "r²SCAN+rVV10 single point with independent-particle optics (12 atoms, 36 k-points, 18-point k-mesh for the optics, 143 bands, k·p interpolation between the k-points): 2.7 min on 4 vCPUs (Intel Xeon).", "r²SCAN+rVV10 single point with independent-particle optics (12 atoms, 36 k-points, 1 k-point for the optics, 60 empty bands): 38 s on 4 vCPUs (Intel Xeon).", "Together these used 22 vCPU-minutes."]}}